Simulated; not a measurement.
{"formula": "La2Au4Zn3Sn", "space_group": "P-4m2", "property": "relaxed structure and formation energy", "method": {"name": "r²SCAN", "program": "our DFT code", "known_error": "On alloys and other crystals with few anions or none in our tests, it missed measured formation enthalpies by 0.05 eV per atom and volumes by 1.5% on average. Its competing phases and elements may have used any of our builds. Put on one zero, their energies agreed within 0.13 meV per atom in nine of ten, but about one magnetic run in fifty ended in another state."}, "notes": ["A learned potential took the relaxation's first steps, and DFT finished it. No distortion of lower symmetry was looked for, except any that an order of spins or orbitals brings, so the crystal may be unstable against one.", "The values with spin–orbit coupling rest on a further run, with no atom moved. All the others leave it out. In our tests on six compounds, our DFT code and VASP differed by 0.01 eV per atom on average in the coupling's effect on the formation energy.", "The hull is built from a list of measured and predicted phases of these elements, in the same method. Most of those were relaxed by a learned potential and then loosely by DFT, which in a few left the potential's cell as it was.", "In our tests the cohesive energies of 22 transition metals missed by 0.4 eV per atom on average, and a compound carries its elements' errors in proportion.", "The states at the Fermi level are averaged over about 0.1 eV.", "A label such as Au1 counts that element's sites, in the structure's order.", "Our list of phases has no other structure of this formula, so none was compared.", "r²SCAN puts grey tin, the reference for Sn, about 0.1 eV per atom too far below white tin, the metal (against the real difference in Mehl et al., arXiv:2010.07168). So a metal's formation energy can be about 0.1 eV too high for each Sn atom, as our fit to measured intermetallics also finds, with a wide scatter. That changes its energy above the hull only where elemental Sn is a competing phase."], "values": {"formation_energy_eV_per_atom": -0.634, "energy_above_hull_meV_per_atom": 40, "cohesive_energy_eV_per_atom": 3.56, "band_gap_eV": 0.0, "states_at_fermi_level_per_eV_per_atom": 0.52, "unenhanced_sommerfeld_coefficient_mJ_per_K2_per_mol_of_atoms": 1.23, "density_g_per_cm3": 10.66, "volume_Å3_per_atom": 21.51, "magnetic_order": "none", "formation_energy_with_spin_orbit_eV_per_atom": -0.656, "band_gap_with_spin_orbit_eV": 0.0, "states_at_fermi_level_with_spin_orbit_per_eV_per_atom": 0.5, "dimensions_of_bonding": 3, "is_polar": false, "nearest_neighbours_Å": {"Au–Zn": 2.51, "Au–Sn": 2.72, "La–Au": 3.4}, "neighbours": {"La": "8 Au (4 at 3.40 and 4 at 3.42 Å), 6 Zn (4 at 3.42 and 2 at 3.55 Å) and 2 Sn at 3.55 Å", "Au1 and Au2": "4 Zn at 2.59 Å, 4 Au at 3.17 Å and 4 La at 3.42 Å [distorted cuboctahedron]", "Au3": "3 Zn (1 at 2.51 and 2 at 2.72 Å), 2 Sn at 2.72 Å and 4 La at 3.40 Å", "Zn1": "4 Au at 2.72 Å, 4 Sn at 3.17 Å and 4 La at 3.55 Å [distorted cuboctahedron]", "Zn2": "5 Au (1 at 2.51 and 4 at 2.59 Å) and 4 La at 3.42 Å", "Sn": "4 Au at 2.72 Å, 4 Zn at 3.17 Å and 4 La at 3.55 Å [distorted cuboctahedron]"}, "lowest_mixture_of_other_formulas": [{"formula": "La2Au6Zn3", "space_group": "R-3c", "share_of_atoms": 0.44, "formation_energy_eV_per_atom": -0.661, "structure_is_by_analogy": true}, {"formula": "LaAuSn", "space_group": "P6_3mc", "share_of_atoms": 0.3, "formation_energy_eV_per_atom": -0.956, "structure_is_from": "the Materials Project"}, {"formula": "LaAu4Zn9", "space_group": "I4/mcm", "share_of_atoms": 0.14, "formation_energy_eV_per_atom": -0.386, "structure_is_by_analogy": true}, {"formula": "LaAu2Zn9", "space_group": "I4_1/amd", "share_of_atoms": 0.12, "formation_energy_eV_per_atom": -0.356, "structure_is_from": "Alexandria"}], "energy_above_that_mixture_meV_per_atom": 40}, "structure": {"cell": {"a": 4.488, "c": 10.679}, "sites": [["La", "2g", 0, 0.5, 0.2419], ["Au", "1a", 0, 0, 0], ["Au", "1b", 0.5, 0.5, 0], ["Au", "2g", 0, 0.5, 0.6437], ["Zn", "1c", 0.5, 0.5, 0.5], ["Zn", "2g", 0, 0.5, 0.8784], ["Sn", "1d", 0, 0, 0.5]], "relaxed_in": "r²SCAN", "before_relaxation": {"source": "a calculated one from the Alexandria database", "space_group": "P-4m2", "cell": {"a": 4.477, "c": 11.002}, "sites": [["La", "2g", 0, 0.5, 0.2439], ["Au", "1a", 0, 0, 0], ["Au", "1b", 0.5, 0.5, 0], ["Au", "2g", 0, 0.5, 0.6463], ["Zn", "1c", 0.5, 0.5, 0.5], ["Zn", "2g", 0, 0.5, 0.876], ["Sn", "1d", 0, 0, 0.5]]}}, "notes_on_the_results": {"notes": ["The formation energy is relative to double hcp La, fcc Au, hcp Zn and grey Sn.", "No lower state came from starting with parallel or opposed spins."]}, "run_times": {"relaxation_and_ground_state": ["The learned potential PET-MAD, first guess at the structure, which DFT may not use (10 atoms): 12 s on 4 vCPUs (AMD EPYC).", "Our DFT code, r²SCAN single point, 9 runs: from 12 s (10 atoms, 144 k-points, light settings) to 51 s (20 atoms, 72 k-points, spin-polarised, light settings) on 4 vCPUs (AMD EPYC), summing to 4.3 min.", "Our DFT code, r²SCAN single point, 2 runs (20 atoms, 72 k-points, spin-polarised, light settings): 23 to 27 s each on 16 vCPUs (AMD EPYC).", "Our DFT code, r²SCAN relaxation, 2 runs (10 atoms): 20 s (196 k-points, 9 steps) and 23 s (384 k-points, 5 steps) on 16 vCPUs (Intel Xeon).", "Our DFT code, r²SCAN single point with band energies (10 atoms, 216 k-points, bands at 121 k-points): 16 s on 16 vCPUs (AMD EPYC).", "Our DFT code, r²SCAN single point with density of states (10 atoms, 147 k-points, 1,176-point k-mesh for the density of states): 18 s on 16 vCPUs (AMD EPYC).", "Our DFT code, r²SCAN+SOC single point with density of states (10 atoms, 147 k-points, 1,176-point k-mesh for the density of states): 48 s on 16 vCPUs (AMD EPYC).", "Together these used 65 vCPU-minutes."]}}